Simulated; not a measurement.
{"formula": "CeTiSbO6", "space_group": "P312", "property": "band gap", "method": {"name": "HSE06, without phonons or spin–orbit coupling", "program": "dft", "known_error": "We have no test on such magnets, and in our tests on 44 magnetic insulators of 3d metals HSE06 missed the measured gap by 0.7 eV on average."}, "notes": ["Spin–orbit coupling, which is left out, splits a partly filled f shell, and may change this gap markedly.", "The remaining notes are on the crystal's structure and ground state.", "r²SCAN+U can choose the wrong magnetic order, or give one to a crystal that really has none."], "caution": "The crystal's structure or ground state is in some doubt; see the notes after the results.", "structure": {"cell": {"a": 5.224, "c": 5.122}, "sites": [["Ce", "1a", 0, 0, 0], ["Ti", "1d", "1/3", "2/3", 0.5], ["Sb", "1f", "2/3", "1/3", 0.5], ["O", "6l", 0.0016, 0.3728, 0.2872]], "relaxed_in": "r²SCAN+U (U = 1 eV on Ce and 1.4 eV on Ti)", "starting_structure": "a guess, made by putting other elements into another crystal's structure, and relaxing or resizing it with learned potentials"}, "values": {"band_gap_eV": 2.49, "gap_type": "direct", "valence_top_at": "Γ", "conduction_bottom_at": "Γ", "least_direct_gap_eV": 2.49, "band_gap_with_spin_orbit_eV": null, "sizes_of_the_largest_moments_within_atomic_spheres_μB": {"Ce": 0.95}}, "ground_state": {"method": "r²SCAN+U", "program": "dft", "energy_above_hull_meV_per_atom": 0, "band_gap_eV": 0.85, "band_gap_with_spin_orbit_eV": 0.81, "magnetic_order": "ferromagnetic", "kind_of_order_is_decided_in_this_method": false}, "notes_on_the_results": {"notes": ["Both edges belong to the majority spin.", "HSE06 with spin–orbit coupling isn't set up here for magnets. The change that the coupling makes in r²SCAN+U would leave a gap of 2.44 eV, but what it does to this partly filled shell there needn't hold in HSE06.", "The remaining notes are on the crystal's structure and ground state.", "The magnetic order is undecided, since the lowest states are too close to rank with confidence."]}, "run_times": {"this_property": ["HSE06 single point with band energies (9 atoms, 4×4×4 k-mesh, bands at 1 k-point, spin-polarised): 72 s on 16 vCPUs (Intel Xeon)."]}}